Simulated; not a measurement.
{"formula": "TlAgMoO4", "space_group": "P2_1/m", "property": "spin–orbit splittings at the band edges", "method": {"name": "r²SCAN with spin–orbit coupling", "program": "dft", "known_error": "In our tests on 11 semiconductors with no atom heavier than tellurium, r²SCAN's split-off energies were typically 5% under the measured ones (in Carrier and Wei, arXiv:cond-mat/0403409), while its gaps are usually too narrow, and its spin splittings have had only one test against measurement (Sakano et al., arXiv:1205.3005)."}, "notes": ["The bands, and so the gap, were made self-consistent with spin–orbit coupling, with no atom moved.", "The crystal has an inversion, which with time reversal keeps every level twofold, so no band's spins are split.", "Coordinates of k are in the reciprocal axes of the conventional cell.", "The remaining notes are on the crystal's structure and ground state.", "r²SCAN puts Cu's and Ag's filled d levels too high, so such a compound's gap is typically 0.8 to 1.5 eV too narrow, and can close."], "values": {"r²SCAN_gap_without_the_coupling_eV": 2.8, "r²SCAN_gap_with_the_coupling_eV": 2.72, "valence_top_at": "near k = (0.42, 0, 0.25)", "conduction_bottom_at": "near k = (0.5, 0, −0.08)", "valence_spin_splitting_meV": 0, "valence_spin_splitting_coefficient_α_eV_Å": 0, "conduction_spin_splitting_meV": 0, "conduction_spin_splitting_coefficient_α_eV_Å": 0}, "structure": {"cell": {"a": 6.652, "b": 6.205, "c": 6.653, "beta": 104.9}, "sites": [["Tl", "2e", 0.0579, 0.25, 0.2534], ["Ag", "2e", 0.591, 0.25, 0.1681], ["Mo", "2e", 0.6163, 0.25, 0.7034], ["O", "2e", 0.3526, 0.25, 0.5699], ["O", "2e", 0.7712, 0.25, 0.525], ["O", "4f", 0.3235, 0.5157, 0.1342]], "relaxed_in": "r²SCAN", "starting_structure": "a calculated one from the Alexandria database"}, "ground_state": {"method": "r²SCAN", "program": "dft", "energy_above_hull_meV_per_atom": 50, "magnetic_order": "none"}, "notes_on_the_results": {"notes": ["Without the coupling, neither edge is a threefold level that lies clear of the other bands, so no split-off energy is given."]}, "run_times": {"this_property": ["r²SCAN+SOC single point with band energies (14 atoms, 36 k-points, with a search for the band edges over many further k-points): 17 s on 16 vCPUs (Intel Xeon)."]}}